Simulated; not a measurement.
{"molecule": "IrO3", "what": "How iridium trioxide ionises, takes up an electron and breaks into ions, in the gas", "formula": "IrO3", "about": "Each species is calculated as one molecule in vacuum, in its lowest form found. Molecules are chosen to fill series, and some have never been made.", "series": ["The ions of MO3, in the gas", "The ions of IrOₙ, in the gas", "Ions by the loss of O from MO3, in the gas", "Ions by the loss of O from IrOₙ, in the gas"], "method": {"program": "PySCF 2.15.1, with density fitting. Our own code converges most of its orbitals, by direct minimisation, moves the atoms, and does some of its sums in a faster order.", "structures": "Relaxed in ωB97X-D3(BJ) and def2-TZVP (def2-SVP on C and H past 12 atoms), with core potentials beyond Kr, and with diffuse s and p functions for an anion. Differences of its forces gave the harmonic vibrations. Hirshfeld's charges and spins rest on spherical, spin-restricted Hartree–Fock atoms in their ground configurations, with fractional fillings.", "search": "A neutral's shapes, conformers and spins were searched with the learned potential OrbMol-v2, and then with DFT. Each ion was relaxed in its likely spins, first in def2-SVP, from the neutral's structure, from forms that the potential proposed and, with up to 8 atoms, from stretched and bent ones. It's the lowest form that any start reached, even if its bonds changed. Other isomers weren't searched for, and may lie lower.", "energies": "Differences of single points on those structures, with all electrons and scalar relativity (X2C), in x2c-TZVPPall with diffuse s, p and d functions (on H, x2c-TZVPall with a diffuse s). Each electronic state is the lowest found in ωB97X-D3(BJ), and the other methods start from it. Open shells are unrestricted, and so is a singlet where that was found to lower it. The main method is ωB97M-V, whose VV10 term is added after convergence, and B2GP-PLYP is a double hybrid. Each species has the spin that is lowest in ωB97M-V, unless all three other functionals put another lower. PBE0, and r²SCAN more so, tend to spread a hole or an extra electron too widely, which makes such ions too stable. An anion counts only if it holds its electron, in ωB97M-V and at its own structure, since the energy of one that doesn't depends on the basis.", "CCSD(T)": "On BHandHLYP's determinant of the same state, in x2c-QZVPPall with diffuse s to f functions (on H, x2c-TZVPPall with diffuse s and p). The empty orbitals are cut to the natural ones with fillings over about 10⁻⁴, and MP2 adds the rest. The valence is correlated, with the outer core of groups 1 to 12 and the filled d shell of groups 13 and 14. It isn't extrapolated to a complete basis.", "shared_terms": "Every method's value includes the same spin–orbit shift, from two-component X2C with Boettger's screening, in a split-valence basis, with 30% exact and 70% non-collinear Slater exchange, whose spin part is scaled where a transition metal's spin would otherwise change. In tests that scaling itself lowered a state by up to 0.14 eV (2% of an ionisation energy), and which states had it isn't recorded. The shift can also miss much of a degenerate level's lowering, which matters most in small radicals of heavy metals. Adiabatic values and thresholds are for 0 K, with the same unscaled zero-point energies. Vertical ones have none. An affinity is positive where the anion lies below the neutral."}, "checks_against_measurements": ["On 24 measured vertical ionisation energies of transition metals' compounds (d⁰ and d¹⁰ halides and oxides, metallocenes and two carbonyls), ωB97M-V is off by a mean of 0.22 eV (2.3%), which passes the limit of 5% that was set beforehand, as do its trends. It had no case like this one, so this counts as unchecked.", "On 23 measured adiabatic ionisation energies of transition metals' compounds (small oxides, carbonyls, Cp compounds and three monofluorides), ωB97M-V is off by a mean of 0.22 eV (2.9%), which passes the limit of 5% that was set beforehand, as do its trends. It had no case like this one, so this counts as unchecked.", "On 36 measured adiabatic electron affinities of transition metals' compounds (mostly oxides and carbonyls, with only two halides), ωB97M-V is off by a mean of 0.20 eV (9.8%), which passes the limit of 12% that was set beforehand, as do its trends. It had no case like this one, so this counts as unchecked.", "On 14 measured vertical detachment energies (two thirds of them of metal halides' closed-shell anions), ωB97M-V is off by a mean of 0.13 eV (2.7%), but that is too few to judge. It gave no value for 1 more. Its mean signed error is -2.0%, and its largest is 0.22 eV. Its differences between related molecules are 17% off, and 5 of the 5 that are clearly not zero have the right sign. The other methods' mean errors are PBE0-D3(BJ) 11.1% on 14, r²SCAN-D4 15.0% on 14, B2GP-PLYP-D3(BJ) 5.4% on 14, CCSD(T) 1.2% on 14.", "On 16 measured thresholds of dissociative ionisation (of halomethanes, three hydrides and three carbonyls), ωB97M-V is off by a mean of 0.25 eV (2.1%), which passes the limit of 3% that was set beforehand, as do its trends. It had no case like this one, so this counts as unchecked.", "Vertical affinities and the other thresholds have no check of their own."], "check_of_the_search": "120 of these molecules, of up to 25 atoms, were drawn at random and calculated again from other starts, with twice the search. Of 63 main-group ones, 59 kept their ionisation energies and adiabatic affinity within 0.05 eV (about 0.5% of an ionisation energy), and in 1 a value changed by over 0.2 eV or only one search found the ion. Of 57 with a transition metal, 54 kept their ionisation energies and adiabatic affinity within 0.05 eV (about 0.5% of an ionisation energy), and in none a value changed by over 0.2 eV or only one search found the ion.", "check_in_a_second_code": "Psi4 1.11 repeated ωB97M-V's single points for 56 small molecules drawn at random, from its own first guess and with no search for the electronic state. Of 99 adiabatic ionisation energies and affinities, 88 agree within 0.02 eV (about 0.2% of an ionisation energy, or 1% of an affinity), and 9 differ by over 0.1 eV. In 8 of those Psi4's total energies are the higher, as they would be if it stopped in a higher state. The median difference is 0.3 meV. ", "doubts": ["Some of these results are doubtful; see the notes after them."], "ionisation": {"vertical_ionisation_energy": {"eV": {"ωB97M-V": 10.94, "PBE0-D3(BJ)": 10.91, "r²SCAN-D4": 10.63, "B2GP-PLYP-D3(BJ)": 9.21, "CCSD(T)": 10.11}, "agreement": "They agree on its sign, and span 1.73 eV (16% of ωB97M-V's).", "of_which_eV": {"spin–orbit": -0.04}}, "adiabatic_ionisation_energy": {"eV": {"ωB97M-V": 10.68, "PBE0-D3(BJ)": 10.69, "r²SCAN-D4": 10.51, "B2GP-PLYP-D3(BJ)": 9.27, "CCSD(T)": 10.14}, "agreement": "They agree on its sign, and span 1.42 eV (13% of ωB97M-V's).", "of_which_eV": {"zero-point": 0.03, "spin–orbit": -0.03}}, "the_ion's_relaxation_from_the_neutral's_structure_in_ωB97M-V_eV": -0.3, "the_orbital_that_is_emptied_in_ωB97M-V": {"percent_on": {"O 2p": 60, "Ir 5d": 39}, "rms_radius_Å": 1.4, "without_that_electron_it_is_a": "singlet"}}, "attachment": {"vertical_electron_affinity": {"eV": {"ωB97M-V": 3.12, "PBE0-D3(BJ)": 3.0, "r²SCAN-D4": 2.77, "B2GP-PLYP-D3(BJ)": 3.47, "CCSD(T)": 2.87}, "agreement": "They agree on its sign, and span 0.70 eV (22% of ωB97M-V's).", "of_which_eV": {"spin–orbit": -0.04}}, "adiabatic_electron_affinity": {"eV": {"ωB97M-V": 3.33, "PBE0-D3(BJ)": 3.22, "r²SCAN-D4": 3.06, "B2GP-PLYP-D3(BJ)": 3.81, "CCSD(T)": 3.2}, "agreement": "They agree on its sign, and span 0.75 eV (23% of ωB97M-V's).", "of_which_eV": {"zero-point": -0.01, "spin–orbit": -0.05}}, "anion's_vertical_detachment_energy": {"eV": {"ωB97M-V": 3.59, "PBE0-D3(BJ)": 3.46, "r²SCAN-D4": 3.25, "B2GP-PLYP-D3(BJ)": 4.2, "CCSD(T)": 3.39}, "agreement": "They agree on its sign, and span 0.95 eV (26% of ωB97M-V's).", "of_which_eV": {"spin–orbit": -0.09}}, "the_ion's_relaxation_from_the_neutral's_structure_in_ωB97M-V_eV": -0.23, "the_extra_electron's_orbital_in_the_relaxed_anion_in_ωB97M-V": {"percent_on": {"O 2p": 59, "Ir 5d": 40}, "rms_radius_Å": 1.4, "without_that_electron_it_is_a": "doublet"}}, "breaking": {"a_threshold_is": "The least energy that an electron has to bring, for two parts at rest in their lowest forms. An ion can appear later than that, since no barrier or rate of breaking is calculated, and attachment happens only at the molecule's resonances, which aren't calculated either. A negative threshold means that the step gives out energy. To break a bond into neutrals or an ion pair, an electron usually has to excite the molecule first, which can take several eV more than the energy given. Only the breaks that are listed were calculated, and another, such as one within a ligand or the loss of H2 or HX, may need less.", "breaks": [{"parts": [{"species": "IrO2", "name": "iridium dioxide", "spins": {"IrO2": "doublet", "IrO2⁺": "singlet", "IrO2⁻": "singlet"}, "in_ωB97M-V_eV": {"adiabatic ionisation energy": 10.64, "adiabatic electron affinity": 3.5}}, {"species": "O", "name": "oxygen atom", "spins": {"O": "triplet", "O⁺": "quartet", "O⁻": "doublet"}, "in_ωB97M-V_eV": {"adiabatic ionisation energy": 13.79, "adiabatic electron affinity": 1.47}}], "thresholds": [{"bond dissociation energy at 0 K": "IrO3 → IrO2 + O", "eV": {"ωB97M-V": 4.1, "PBE0-D3(BJ)": 4.39, "r²SCAN-D4": 5.06, "B2GP-PLYP-D3(BJ)": 3.61, "CCSD(T)": 4.16}, "agreement": "They agree on its sign, and span 1.45 eV (35% of ωB97M-V's).", "of_which_eV": {"zero-point": -0.08, "spin–orbit": 0.13}}, {"dissociative ionisation": "e⁻ + IrO3 → IrO2⁺ + O + 2 e⁻", "eV": {"ωB97M-V": 14.73, "PBE0-D3(BJ)": 14.96, "r²SCAN-D4": 15.45, "B2GP-PLYP-D3(BJ)": 13.82, "CCSD(T)": 14.51}, "agreement": "They agree on its sign, and span 1.63 eV (11% of ωB97M-V's).", "of_which_eV": {"zero-point": -0.07, "spin–orbit": -0.06}, "dissociation_energy_of_IrO3⁺_into_these_in_ωB97M-V_eV": 4.06}, {"dissociative ionisation": "e⁻ + IrO3 → IrO2 + O⁺ + 2 e⁻", "eV": {"ωB97M-V": 17.88, "PBE0-D3(BJ)": 18.22, "r²SCAN-D4": 18.75, "B2GP-PLYP-D3(BJ)": 17.26, "CCSD(T)": 17.66}, "agreement": "They agree on its sign, and span 1.49 eV (8% of ωB97M-V's).", "of_which_eV": {"zero-point": -0.08, "spin–orbit": 0.13}, "dissociation_energy_of_IrO3⁺_into_these_in_ωB97M-V_eV": 7.21}, {"dissociative attachment": "e⁻ + IrO3 → IrO2⁻ + O", "eV": {"ωB97M-V": 0.59, "PBE0-D3(BJ)": 0.93, "r²SCAN-D4": 1.55, "B2GP-PLYP-D3(BJ)": 0.18, "CCSD(T)": 0.57}, "agreement": "They agree on its sign, and span 1.37 eV (232% of ωB97M-V's).", "of_which_eV": {"zero-point": -0.08, "spin–orbit": 0.07}, "dissociation_energy_of_IrO3⁻_into_these_in_ωB97M-V_eV": 3.92}, {"dissociative attachment": "e⁻ + IrO3 → IrO2 + O⁻", "eV": {"ωB97M-V": 2.63, "PBE0-D3(BJ)": 3.02, "r²SCAN-D4": 3.57, "B2GP-PLYP-D3(BJ)": 2.24, "CCSD(T)": 2.77}, "agreement": "They agree on its sign, and span 1.33 eV (51% of ωB97M-V's).", "of_which_eV": {"zero-point": -0.08, "spin–orbit": 0.13}, "dissociation_energy_of_IrO3⁻_into_these_in_ωB97M-V_eV": 5.96}, {"ion pair": "e⁻ + IrO3 → IrO2⁺ + O⁻ + e⁻", "eV": {"ωB97M-V": 13.26, "PBE0-D3(BJ)": 13.59, "r²SCAN-D4": 13.96, "B2GP-PLYP-D3(BJ)": 12.44, "CCSD(T)": 13.11}, "agreement": "They agree on its sign, and span 1.52 eV (11% of ωB97M-V's).", "of_which_eV": {"zero-point": -0.07, "spin–orbit": -0.06}}]}], "notes": ["In ωB97M-V the lowest dissociative ionisation here is e⁻ + IrO3 → IrO2⁺ + O + 2 e⁻, at 14.73 eV. It's the lowest in the other methods too.", "In ωB97M-V the lowest dissociative attachment here is e⁻ + IrO3 → IrO2⁻ + O, at 0.59 eV. It's the lowest in the other methods too."]}, "structures": [{"species": "IrO3", "spin": "doublet", "⟨S²⟩_in_ωB97M-V": 0.89, "spins_relaxed": ["doublet", "quartet"], "starts_relaxed": {"by the learned potential": 22, "by DFT": 10}, "in_ωB97X-D3(BJ)": {"parts": [{"part": "Ir", "count": 1, "Hirshfeld_charge_e": 0.64, "Hirshfeld_spin": 0.36}, {"part": "O", "count": 1, "distances_Å": {"Ir–O": 1.677}, "Hirshfeld_charge_e": -0.2, "Hirshfeld_spin": -0.27}, {"part": "O", "count": 2, "distances_Å": {"Ir–O": 1.71}, "Hirshfeld_charge_e": -0.22, "Hirshfeld_spin": 0.46}], "angles_degrees": {"O–Ir–O": [111, 125]}, "zero_point_energy_eV": 0.217, "harmonic_wavenumbers_cm⁻¹": "155 228 318 809 975 1015", "atoms_Å": "Ir 0.000 0.000 0.000; O 0.808 -0.977 -1.098; O -0.081 1.706 -0.090; O -0.858 -0.571 1.364"}}, {"species": "IrO3⁺", "spin": "singlet", "spins_relaxed": ["singlet", "triplet"], "starts_relaxed": {"by the learned potential": 22, "by DFT": 8}, "in_ωB97X-D3(BJ)": {"parts": [{"part": "Ir", "count": 1, "Hirshfeld_charge_e": 1.03}, {"part": "O", "count": 3, "distances_Å": {"Ir–O": 1.66}, "Hirshfeld_charge_e": -0.01}], "angles_degrees": {"O–Ir–O": [120]}, "zero_point_energy_eV": 0.25, "harmonic_wavenumbers_cm⁻¹": "179 312 314 1058 1058 1113", "atoms_Å": "Ir 0.000 0.000 0.000; O -0.125 -0.931 1.368; O 1.492 0.329 -0.648; O -1.368 0.604 -0.719"}}, {"species": "IrO3⁻", "spin": "triplet", "⟨S²⟩_in_ωB97M-V": 2.02, "spins_relaxed": ["singlet", "triplet"], "electronic_energies_of_other_low_spins_over_this_one_eV": {"singlet": {"ωB97M-V": 0.38, "PBE0-D3(BJ)": 0.37, "r²SCAN-D4": 0.32, "B2GP-PLYP-D3(BJ)": 0.42, "note": "This is a mixture of spins (⟨S²⟩ is 1.01 in ωB97M-V), so the pure singlet's gap may differ much. It's probably about twice as large."}}, "starts_relaxed": {"by the learned potential": 40, "by DFT": 14}, "in_ωB97X-D3(BJ)": {"parts": [{"part": "Ir", "count": 1, "Hirshfeld_charge_e": 0.28, "Hirshfeld_spin": 0.98}, {"part": "O", "count": 3, "distances_Å": {"Ir–O": 1.739}, "Hirshfeld_charge_e": -0.43, "Hirshfeld_spin": 0.34}], "angles_degrees": {"O–Ir–O": [120]}, "zero_point_energy_eV": 0.223, "harmonic_wavenumbers_cm⁻¹": "243 288 290 906 907 971", "atoms_Å": "Ir 0.000 0.000 0.000; O 0.834 -1.012 -1.142; O 0.013 1.727 -0.201; O -0.848 -0.715 1.339"}}], "notes_on_the_results": {"doubts": ["ωB97M-V is 0.82 eV from CCSD(T) for the vertical ionisation energy (and over 0.35 eV for the adiabatic ionisation energy), so the main value is unsure.", "CCSD(T) is unsure, since its triples move it by 0.74 eV for the vertical ionisation energy.", "The double hybrid lies 1.42 eV outside the other functionals' range for the vertical ionisation energy (and over 0.6 eV for the anion's vertical detachment energy, the adiabatic ionisation energy and 3 thresholds). Either side may be wrong, as where one determinant describes a species badly.", "In the reference determinant of CCSD(T), IrO3 is a mixture of spins (⟨S²⟩ is 1.14, against 0.75 for a pure doublet), which makes CCSD(T) and B2GP-PLYP-D3(BJ) less sure.", "In ωB97M-V, IrO3 at the anion's structure is a mixture of spins (⟨S²⟩ is 1.01, against 0.75 for a pure doublet), and no energy is corrected for that."]}, "run_times": ["search over shapes, conformers and spins, with the learned potential OrbMol-v2, 2 runs (3 to 4 atoms): 13 to 24 s each on 4 vCPUs (AMD EPYC).", "ωB97X-D3(BJ) relaxations of a neutral species, with its vibrations, and its single points in four functionals and with spin–orbit coupling, and its ions at that structure, its Hartree–Fock orbitals and its dipole in small fields, in PySCF, 3 runs (1 to 4 atoms): 36 to 872 s each on 4 vCPUs (AMD EPYC).", "CCSD(T) in a quadruple-zeta basis, in PySCF, 6 runs (4 atoms): 107 to 561 s each on 16 vCPUs (AMD EPYC, Intel Xeon).", "search over the ions' shapes, conformers and spins, with the learned potential OrbMol-v2, 2 runs (3 to 4 atoms): 20 to 29 s each on 4 vCPUs (AMD EPYC).", "ωB97X-D3(BJ) relaxations of a cation, with its vibrations, and its single points in four functionals and with spin–orbit coupling, in PySCF, 3 runs (1 to 4 atoms): 7 to 1,010 s each on 4 vCPUs (AMD EPYC, Intel Xeon).", "ωB97X-D3(BJ) relaxations of an anion, with its vibrations, and its single points in four functionals and with spin–orbit coupling, in PySCF, 3 runs (1 to 4 atoms): 10 to 950 s each on 4 vCPUs (AMD EPYC).", "CCSD(T) in a quadruple-zeta basis, in PySCF, 6 runs (3 atoms): 68 to 198 s each on 8 vCPUs (AMD EPYC).", "CCSD(T) in a quadruple-zeta basis, in PySCF, 3 runs (1 atoms): 5 to 10 s each on 4 vCPUs (AMD EPYC)."]}